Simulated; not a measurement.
{"material": "amorphous As₃₈Ge₂₉Se₃₃", "family": "selector and phase-change alloys", "design": {"base": "Ge", "second": "As", "second_percent": 38, "third": "Se", "third_percent": 33, "fourth": null, "fourth_percent": 0}, "nominal_atomic_percent": {"As": 38.0, "Ge": 29.0, "Se": 33.0}, "method": "One cell of this glass, which learned potentials quenched from the melt and DFT then relaxed. One cell's values scatter about the glass's. The melts were cooled under a load, which was chosen to bring six trial glasses near their measured densities. So fast a quench leaves more disorder than a real glass has, and the composition may really crystallise or unmix. VASP then calculated the cells in r²SCAN+rVV10 at one k-point, without spin. A cell counts as relaxed if no force is over 0.15 eV/Å. A learned potential proposes how the ions follow a strain or a field, and directions in which it slides are pinned. That can leave one cell's modulus a fifth too high. The moduli are Voigt's averages, an upper bound. Neighbours are counted within 0.4 Å of the sum of their covalent radii but not across four-membered rings, and their means are over the atoms. The mean bond length averages each kind of bond's median. The formation energy is from the elements' crystals and molecules, whose runs had their own cutoff and k-meshes, with no correction. The electrons' responses are plain r²SCAN's. The spectrum is of independent electrons on a finer mesh, with the empty bands raised by HSE06's shift. Tauc's line is fitted where α is 100,000 to 400,000 per cm. The index is at 1550 nm, from that spectrum alone. The index leaves out the defects' absorption, below the Tauc gap or under 0.25 eV in r²SCAN. A nearly gapless cell's index can be a fifth from the others'.", "check_against_measurements": {"summary": "Against measurements on chalcogenide films and glasses, this method's mean error, and its root-mean-square error in a change, were: density 3% low and 4% (32 cases, and 1 with no value); Young's modulus 14% low and 20% (32 cases); index 7% high and 11% (18 cases); dielectric constant κ 4% high and 24% (8 cases, and 2 with no value); Tauc gap 22% low and 29% (27 cases). Over amorphous materials of all sorts, they were 1% high and 2% for 50 bond lengths, and 1% high and 13% for 53 coordination numbers. Between like materials the Tauc gap did no better than predicting no change. There were too few cases to judge dielectric constant κ. No formation energy or thermal conductivity was compared.", "properties": {"density": {"bar": "met", "least_change_taken_as_resolved": "10%"}, "Young's modulus": {"bar": "missed, with an error in a change of 20%, against a bar of 13% and 44% for predicting no change", "least_change_taken_as_resolved": "22%"}, "refractive index": {"bar": "missed, with an error in a change of 11%, against a bar of 3.5% and 22% for predicting no change", "least_change_taken_as_resolved": "13%"}, "mean bond length": {"bar": "missed, with an error in a change of 2.7% among films, against a bar of 2% and 22% for predicting no change", "least_change_taken_as_resolved": "4%"}, "mean coordination number": {"bar": "missed, with an error in a change of 13% (15% among films), against a bar of 10% and 69% for predicting no change", "least_change_taken_as_resolved": "17%"}}, "failed": {"Tauc gap, between like materials": "an error in a change of 29%, against a bar of 9% and 24% for predicting no change"}}, "doubts": ["Its gap in r²SCAN is under 0.25 eV on the spectrum's finer mesh, and defect levels often inflate such a cell's ε∞, which here is 11.5."], "atoms_in_the_cell": {"As": 38, "Ge": 29, "Se": 33}, "density_g_per_cm3": 4.806, "youngs_modulus_gpa": 38.709, "mean_coordination": 2.96, "mean_bond_length_angstrom": 2.451, "formation_energy_ev_per_atom": -0.035, "static_dielectric_constant": 14.696, "refractive_index": 3.569, "tauc_gap_ev": 0.985, "bulk_modulus_gpa": 26.766, "shear_modulus_gpa": 15.373, "electronic_dielectric_constant": 11.526, "hse06_gap_between_levels_at_gamma_ev": 0.678, "failures": [], "structure_from_the_learned_potential": {"cubic_cell_side_angstrom": 13.819, "positions_angstrom": {"As": [[8.801, 4.383, 2.109], [2.301, 13.299, 4.045], [11.627, 9.868, 4.967], [5.948, 4.096, 5.169], [1.38, 11.49, 5.542], [10.388, 4.384, 5.243], [6.121, 5.808, 6.999], [13.133, 0.503, 1.391], [13.024, 6.182, 3.687], [0.731, 2.017, 7.2], [7.014, 0.98, 0.92], [2.42, 5.388, 8.209], [4.038, 3.061, 13.63], [3.791, 6.745, 6.634], [8.842, 11.506, 6.473], [4.685, 10.159, 9.458], [2.676, 4.628, 2.445], [1.628, 2.798, 13.116], [9.221, 6.616, 4.873], [12.743, 1.244, 10.931], [13.432, 7.568, 7.736], [11.517, 9.133, 7.313], [7.249, 10.193, 13.347], [1.461, 0.488, 0.28], [1.046, 7.518, 4.735], [1.127, 9.429, 8.378], [7.785, 9.302, 6.86], [7.759, 3.269, 0.123], [0.232, 7.861, 0.984], [12.71, 4.817, 5.72], [9.569, 7.578, 7.185], [3.961, 2.728, 5.928], [5.48, 0.141, 12.931], [2.281, 4.317, 4.915], [9.451, 3.463, 7.309], [13.783, 10.163, 1.782], [5.292, 2.315, 11.631], [10.181, 2.755, 3.339]], "Ge": [[0.423, 10.058, 10.695], [3.967, 3.497, 8.363], [0.181, 0.738, 3.576], [7.132, 5.42, 12.291], [6.408, 3.902, 2.233], [8.907, 9.857, 1.497], [2.509, 0.599, 6.221], [0.295, 2.898, 4.958], [7.641, 2.426, 5.982], [10.122, 7.509, 10.761], [12.438, 6.74, 9.836], [7.085, 9.665, 9.226], [1.01, 8.382, 12.493], [7.503, 12.47, 12.304], [5.3, 5.95, 1.262], [11.869, 10.859, 11.045], [4.547, 11.409, 7.336], [0.157, 9.768, 4.209], [10.63, 12.104, 9.175], [6.58, 12.573, 6.47], [10.436, 0.278, 10.774], [0.236, 13.344, 12.223], [12.66, 0.506, 6.895], [3.782, 9.624, 0.784], [3.379, 8.297, 8.55], [8.179, 11.343, 4.096], [11.115, 7.773, 3.817], [2.016, 7.016, 2.533], [10.774, 3.8, 11.201]], "Se": [[4.084, 5.403, 13.098], [6.129, 4.317, 8.867], [11.999, 4.487, 9.247], [0.736, 4.014, 1.193], [7.678, 9.098, 3.443], [3.104, 13.116, 8.09], [10.494, 9.295, 12.244], [5.44, 1.798, 2.673], [6.501, 0.935, 7.464], [12.123, 2.689, 12.807], [4.302, 7.892, 2.512], [3.391, 1.998, 10.125], [7.685, 11.923, 9.939], [3.458, 10.269, 5.505], [12.296, 13.364, 4.759], [9.05, 2.329, 10.543], [9.542, 13.469, 12.96], [3.484, 8.576, 12.51], [9.636, 11.986, 2.349], [7.229, 6.975, 0.389], [8.712, 1.139, 4.273], [10.767, 8.292, 1.488], [2.158, 11.161, 1.541], [9.897, 5.692, 12.412], [12.496, 11.842, 13.161], [5.6, 11.107, 0.987], [3.362, 6.515, 10.125], [6.164, 12.609, 4.126], [7.682, 7.607, 10.315], [1.816, 11.942, 11.098], [0.061, 6.302, 11.688], [13.012, 12.71, 8.547], [10.548, 1.336, 7.695]]}}, "structure_relaxed_by_dft": {"cubic_cell_side_angstrom": 13.772, "positions_angstrom": {"As": [[8.873, 4.521, 1.996], [2.113, 13.247, 4.125], [11.563, 9.793, 4.887], [5.955, 4.346, 5.29], [1.293, 11.35, 5.578], [10.348, 4.371, 5.282], [6.276, 6.078, 7.092], [12.943, 0.578, 1.364], [12.968, 6.083, 3.636], [0.472, 1.964, 7.249], [7.094, 1.252, 0.97], [2.546, 5.318, 8.144], [3.912, 2.894, 13.63], [3.872, 6.761, 6.622], [8.78, 11.521, 6.387], [4.697, 10.166, 9.402], [2.729, 4.484, 2.56], [1.511, 2.874, 13.007], [9.165, 6.584, 4.867], [12.714, 1.202, 10.82], [13.411, 7.558, 7.675], [11.503, 9.127, 7.248], [7.338, 10.179, 13.218], [1.354, 0.561, 0.313], [1.02, 7.404, 4.712], [1.151, 9.375, 8.376], [7.756, 9.303, 6.819], [8.364, 3.173, 0.042], [0.279, 7.78, 0.965], [12.665, 4.844, 5.738], [9.56, 7.585, 7.144], [3.912, 2.369, 5.794], [5.538, 0.353, 12.963], [2.255, 4.111, 4.983], [9.408, 3.436, 7.364], [0.039, 10.09, 1.743], [5.259, 2.442, 11.565], [10.145, 2.835, 3.305]], "Ge": [[0.392, 10.021, 10.683], [4.048, 3.359, 8.116], [0.007, 0.675, 3.564], [7.174, 5.08, 12.42], [6.624, 4.397, 2.93], [8.884, 9.79, 1.462], [2.283, 0.621, 6.282], [0.172, 2.827, 4.976], [7.577, 2.538, 5.967], [10.03, 7.461, 10.623], [12.423, 6.679, 9.777], [7.089, 9.681, 9.197], [1.021, 8.287, 12.409], [7.509, 12.553, 12.33], [5.462, 6.011, 1.419], [11.794, 10.828, 11.003], [4.469, 11.403, 7.267], [0.158, 9.65, 4.173], [10.471, 11.975, 9.152], [6.499, 12.596, 6.396], [10.394, 0.246, 10.711], [0.188, 13.288, 12.217], [12.434, 0.426, 6.88], [3.813, 9.544, 0.732], [3.409, 8.244, 8.58], [8.098, 11.353, 4.026], [11.075, 7.69, 3.776], [2.048, 6.884, 2.541], [10.671, 3.741, 11.092]], "Se": [[4.111, 5.295, 13.345], [6.21, 4.287, 8.677], [11.979, 4.401, 9.189], [0.735, 3.978, 1.255], [7.568, 9.111, 3.371], [2.852, 12.917, 8.068], [10.504, 9.185, 12.182], [5.592, 2.279, 2.602], [6.454, 0.976, 7.435], [12.021, 2.653, 12.685], [4.274, 7.893, 2.558], [3.51, 1.91, 9.975], [7.618, 11.987, 9.951], [3.441, 10.218, 5.421], [12.019, 13.314, 4.731], [8.908, 2.267, 10.462], [9.595, 13.479, 12.948], [3.476, 8.477, 12.424], [9.634, 11.917, 2.31], [7.234, 7.037, 0.278], [8.65, 1.249, 4.251], [10.715, 8.189, 1.444], [2.236, 11.086, 1.537], [9.837, 5.654, 12.293], [12.428, 11.735, 13.142], [5.602, 11.075, 0.832], [3.573, 6.374, 10.085], [6.142, 12.725, 4.041], [7.571, 7.637, 10.301], [1.81, 11.888, 11.144], [0.219, 6.174, 11.514], [12.862, 12.497, 8.436], [10.328, 1.219, 7.688]]}}, "run_times": ["melt and quench on a learned NEP in LAMMPS, and an anneal on PET-MAD-S 1.6, 6 runs (100 atoms): 1,548 to 1,583 s each on 4 vCPUs (AMD EPYC).", "r²SCAN+rVV10 relaxation in VASP, 6 runs (100 atoms): 282 to 764 s each on 16 vCPUs (AMD EPYC, Intel Xeon).", "r²SCAN response to a field in VASP, 3 runs (100 atoms): 1,704 to 2,268 s each on 16 vCPUs (AMD EPYC).", "r²SCAN+rVV10 force constants in VASP, 3 runs (100 atoms): 320 to 693 s each on 16 vCPUs (AMD EPYC, Intel Xeon).", "r²SCAN+rVV10 elastic constants in VASP, 6 runs (100 atoms): 573 to 959 s each on 16 vCPUs (AMD EPYC, Intel Xeon).", "HSE06 levels in VASP, 4 runs (100 atoms): 119 to 212 s each on 16 vCPUs (AMD EPYC, Intel Xeon).", "r²SCAN optical spectrum in VASP, 4 runs (100 atoms): 332 to 698 s each on 16 vCPUs (AMD EPYC, Intel Xeon).", "r²SCAN response to a field in VASP, with no result: 80 s on 16 vCPUs (AMD EPYC)."]}